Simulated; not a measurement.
{"formula": "Ti3NiC", "space_group": "Cmcm", "property": "optical response and colour of a metal", "method": {"name": "r²SCAN", "program": "dft", "known_error": "In our tests on 21 metals, its reflectance near 633 nm missed the measured one by 4 percentage points in the median, but by 19 to 28 in copper, TiN and AuAl₂, and in an earlier test by 38 in VN."}, "notes": ["The spectrum is that of independent particles, without local fields or spin–orbit coupling. The free electrons' damping isn't calculated, but taken as 0.1 eV. The transitions between bands are smeared by 0.1 eV, and their lifetimes, which would smooth peaks and dips, are left out.", "A reflectance is a flat surface's at normal incidence, and the colour is that of its mirror reflection in daylight. They and ε are means over polarisations. The film is free-standing and has that mean ε, and the sunlight is AM1.5G. The sphere is far smaller than the wavelength, and a value for a range is a mean over photon energy. The dip is the lowest clear local minimum from 390 to 750 nm, and its place is only rough.", "The lowest plasmon is taken as the first energy at which ε₁ rises through zero with an ε₂ under 2, or under 5 if that zero is sharp. The strongest peak of energy loss can lie far higher. Over 8 eV ε₁ often grazes zero, so the plasmon can be many eV wide, and another zero could have counted. Its energy hasn't been tested against measurement."], "values": {"unscreened_plasma_energy_of_free_electrons_eV": 2.69, "least_unscreened_plasma_energy_over_polarisations_eV": 1.73, "polarisation_of_plasmon_and_onset": "along a", "lowest_plasmon_eV": 15.42, "interband_onset_eV": null, "reflectance_percent": {"450 nm": 44, "550 nm": 45, "633 nm": 55, "650 nm": 56}, "permittivity_at_633_nm": {"ε1": -2.5, "ε2": 17}, "dip_in_reflectance": {"wavelength_nm": 500, "reflectance_percent": 44}, "interband_ε2": {"0.5 eV": 73, "0.75 eV": 50, "1 eV": 38, "1.25 eV": 38, "1.5 eV": 29, "2 eV": 16, "3 eV": 15, "5 eV": 10}, "plasmonic_quality_−ε1/ε2_at_633_nm": 0.15, "colour_CIELAB": {"L*": 74, "a*": 6, "b*": 3, "C*": 7}, "sunlight_absorbed_by_an_opaque_piece_percent": 44, "daylight_through_a_10_nm_film_percent": 31, "width_of_hyperbolic_range_eV": 0.0, "absorption_of_a_small_sphere_in_water_um2_per_um3": {"400 to 700 nm": 15, "700 to 1350 nm": 4.6}, "mean_interband_ε2_from_800_to_2500_nm": 43}, "structure": {"cell": {"a": 3.052, "b": 10.492, "c": 8.217}, "sites": [["Ti", "4c", 0, 0.0616, 0.25], ["Ti", "8f", 0, 0.3703, 0.0608], ["Ni", "4c", 0, 0.7494, 0.25], ["C", "4a", 0, 0, 0]], "relaxed_in": "r²SCAN", "starting_structure": "a calculated one from the Alexandria database"}, "ground_state": {"method": "r²SCAN", "program": "dft", "energy_above_hull_meV_per_atom": 18, "magnetic_order": "none"}, "notes_on_the_results": {"notes": ["The free electrons' plasma energy is 2.69 eV (3.7 along a, 1.7 along b and 2.3 along c). The plasmon is given for light polarised along a, where the crystal conducts best. That polarisation's ε₁ first rises through zero at 2.33 eV, but with an ε₂ of 15 that is too damped to count as a plasmon. The lowest zero that is sharp, or has little loss, is the plasmon at 15.42 eV.", "Up to 8 eV, the mean ε₂ of the transitions between bands has a local peak of 16 at 3.4 eV. For light polarised along a, the ε₂ of the transitions between bands is already over 1 at 0.3 eV, the lowest energy that is looked at, so no onset is given. A clear window, in which it stays under 1 just above the plasmon, is looked for only where the plasmon lies under 5 eV.", "At 633 nm, depending on the polarisation, it reflects 55% along a, 51% along b and 58% along c, a contrast of 7 points.", "The absorption of a small sphere of it in water has no strong, clear peak between 0.5 and 5 eV, but rises to 51 μm² per μm³ by 5 eV. The sphere's plasmon needs ε₁ near −3.5 and a small ε₂.", "From 0.3 eV, the lowest energy that is looked at, to 1.38 eV, ε₁ is negative for one polarisation and positive for another, and that is the widest of several such stretches. But to count as hyperbolic it has to be larger in size than ε₂ in both, and no such range is 0.05 eV wide. Within that stretch it comes nearest at 0.68 eV, where ε is −29 + 76i along a, 20 + 52i along b and 11 + 49i along c."]}, "run_times": {"this_property": ["r²SCAN single point with independent-particle optics (10 atoms, 450 k-points, 225-point k-mesh for the optics, 142 bands, k·p interpolation between the k-points): 2.0 min on 4 vCPUs (AMD EPYC)."]}}